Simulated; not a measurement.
{"formula": "BiSe2", "space_group": "P1", "property": "relaxed structure and formation energy", "method": {"name": "r²SCAN+rVV10", "program": "dft", "known_error": "On layered crystals in our tests, it missed measured formation enthalpies by 0.08 eV per atom and volumes by 1.9% on average. Its competing phases and elements may have used any of our builds. Put on one zero, their energies agreed within 0.13 meV per atom in nine of ten, but about one magnetic run in fifty ended in another state."}, "notes": ["A learned potential took the relaxation's first steps, and DFT finished it. No distortion of lower symmetry was looked for, except any that an order of spins or orbitals brings, so the crystal may be unstable against one.", "The values with spin–orbit coupling rest on a further run, with no atom moved. All the others leave it out. In our tests on four compounds of Pb, formation energies lay 0.12 eV per atom below measured enthalpies on average without the coupling, and 0.03 below with it.", "The hull is built from a list of measured and predicted phases of these elements, in the same method. Most of those were relaxed by a learned potential and then loosely by DFT, which in a few left the potential's cell as it was.", "Without spin–orbit coupling, which lowers free atoms of Tl, Pb, Bi and Po, the cohesive energy is too high.", "A label such as Bi1 counts that element's sites, in the structure's order.", "The formation energy is relative to rhombohedral Bi and trigonal Se.", "Without spin–orbit coupling, the gap in r²SCAN+rVV10 of a compound of Pb, Bi or Po can be far wider than the real one, as it is in PbTe and Bi₂Te₃.", "With spin–orbit coupling a gap in r²SCAN+rVV10 is usually too narrow, so it needn't be nearer the real one than the gap without."], "values": {"formation_energy_eV_per_atom": -0.262, "energy_above_hull_meV_per_atom": 104, "cohesive_energy_eV_per_atom": 2.91, "band_gap_eV": 1.07, "gap_is_direct": false, "least_direct_gap_eV": 1.23, "density_g_per_cm3": 6.67, "volume_Å3_per_atom": 30.46, "magnetic_order": "none", "formation_energy_with_spin_orbit_eV_per_atom": -0.186, "band_gap_with_spin_orbit_eV": 0.48, "least_direct_gap_with_spin_orbit_eV": 0.69, "dimensions_of_bonding": 2, "is_polar": true, "nearest_neighbours_Å": {"Se–Se": 2.41, "Bi–Se": 2.68}, "neighbours": {"Bi1": "6 Se (3 at 2.77 to 2.78 and 3 at 3.13 to 3.18 Å)", "Bi2": "7 Se at 2.68 to 3.39 Å", "Se1": "3 Bi (1 at 2.68, 1 at 2.77 and 1 at 3.13 Å, the nearest two 113° apart)", "Se2": "1 Se at 2.41 Å and 4 Bi at 3.06 to 3.18 Å", "Se3": "4 Bi (2 at 2.78 and 2 at 3.39 Å) and 1 Se at 3.10 Å", "Se4": "2 Se at 2.41 and 3.10 Å and 2 Bi at 2.90 Å"}, "lowest_mixture_of_other_formulas": [{"formula": "Bi2Se3", "space_group": "R-3m", "share_of_atoms": 0.833, "formation_energy_eV_per_atom": -0.439, "structure_is_from": "the Materials Project"}, {"formula": "Se", "share_of_atoms": 0.167}], "energy_above_that_mixture_meV_per_atom": 104}, "structure": {"cell": {"a": 4.104, "b": 5.724, "c": 8.148, "alpha": 107.3, "beta": 90.48, "gamma": 89.92}, "sites": [["Bi", "1a", 0, 0, 0], ["Bi", "1a", 0.0078, 0.274, 0.5758], ["Se", "1a", 0.0612, 0.4965, 0.9145], ["Se", "1a", 0.5008, 0.9578, 0.6961], ["Se", "1a", 0.5038, 0.0323, 0.2367], ["Se", "1a", 0.5047, 0.5655, 0.4781]], "relaxed_in": "r²SCAN+rVV10", "before_relaxation": {"source": "a calculated one from the Alexandria database", "space_group": "P1", "cell": {"a": 4.18, "b": 5.746, "c": 8.209, "alpha": 104.68, "beta": 91.01, "gamma": 91.29}, "sites": [["Bi", "1a", 0, 0, 0], ["Bi", "1a", 0.0073, 0.2484, 0.5816], ["Se", "1a", 0.0952, 0.4585, 0.9154], ["Se", "1a", 0.4953, 0.9296, 0.6982], ["Se", "1a", 0.5105, 0.0535, 0.2383], ["Se", "1a", 0.5104, 0.5436, 0.4818]]}}, "notes_on_the_results": {"notes": ["Through its 6 Se, Bi1 shares a face with 1 Bi, edges with 3 Bi, and corners with 7 Bi (Bi–Se–Bi 113 to 160°). Through its 7 Se, Bi2 shares faces with 3 Bi, an edge with 1 Bi, and corners with 5 Bi.", "The strongest bonds, judged by their lengths, form layers, and the shortest contact between those is Se–Se at 3.10 Å.", "Another structure of this formula, one from the Materials Project in space group C2/m, lies 88 meV per atom below the crystal. That structure has a formation energy of −0.350 eV per atom and 27.8 Å³ per atom, and is listed with 12 atoms in its primitive cell. On its own mesh of k-points, that structure's gap is 1.1 eV in r²SCAN+rVV10. The Materials Project or the COD lists a sample in that space group.", "No moments survive from a start with parallel spins.", "The band gap is indirect, from a point near k = (0.27, 0.46, 0) to a point near k = (0, 0.25, 0.13). The least direct gap lies at a point near k = (0, 0.22, 0.18). Here k is in the reciprocal axes of the conventional cell."]}, "run_times": {"relaxation_and_ground_state": ["The learned potential PET-MAD, first guess at the structure, which DFT may not use (6 atoms): 14 s on 4 vCPUs (AMD EPYC).", "r²SCAN+rVV10 single point, 2 runs (6 atoms): 9 s (36 k-points) and 23 s (60 k-points, spin-polarised) on 4 vCPUs (AMD EPYC).", "r²SCAN+rVV10 relaxation, 2 runs (6 atoms): 17 s (60 k-points, 11 steps) and 39 s (224 k-points, 10 steps) on 16 vCPUs (AMD EPYC).", "r²SCAN+rVV10 single point with band energies (6 atoms, 60 k-points, bands at 196 k-points): 10 s on 16 vCPUs (AMD EPYC).", "r²SCAN+rVV10 single point with band energies, 2 runs (6 atoms, 60 k-points): 15 s (bands at 30 k-points) and 20 s (bands at 76 k-points) on 4 vCPUs (AMD EPYC).", "r²SCAN+rVV10+SOC single point with band energies, 2 runs (6 atoms, 36 k-points): 9 s (bands at 15 k-points) and 13 s (with a search for the band edges over many further k-points) on 16 vCPUs (AMD EPYC).", "Together these used 29 vCPU-minutes."]}}